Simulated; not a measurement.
{"fragment": "AlClI3", "formula": "AlClI3", "face": "RhAl(110)", "about": "Part of a network of reactions for the thermal atomic layer deposition of RhAl on itself. The slab was cut from the crystal at rev-vdW-DF2's lattice (a = 2.990 Å), and is 6.4 Å thick, with its lowest 50% of atoms held and Al and Rh outermost. In rev-vdW-DF2 it had the lowest surface energy of 8 endings of 5 low-index faces that aren't polar, each in its smallest cell, at chemical potentials midway between those of the film's equilibria with its two neighbouring solids. In rev-vdW-DF2's tests of this slab with Cl, CO and an adatom, a finer k-mesh than the energies' moved an energy of adsorption by up to 0.04 eV (2.3%), a wider cell (where the site was the same) by 0.009 eV (0.5%), and more held layers by 0.06 eV (3.7%), where the percentages are of those energies' mean size.", "method": "Plane-wave PAW DFT. rev-vdW-DF2 made the structures and vibrations, from starts that learned potentials proposed, and r²SCAN+rVV10, optB88-vdW and RPBE are single points on those structures. optB88-vdW is close kin to rev-vdW-DF2, so their agreement shows little, and RPBE has no dispersion, so it binds large fragments too weakly. A star marks what is adsorbed. Each fragment is alone in its cell on a clean face, where a film that grows is crowded and rough. Energies are electronic, with no zero-point energy unless they say so. The slab is Al32Rh32, with its lowest 32 atoms held, in a cell of 1.01 nm² by 25 Å, with a dipole correction. Its k-mesh is 2×2 shifted for structures and 3×3 for energies, which are extrapolated from a Gaussian smearing of 0.2 eV. Each energy had a search for lower electronic states. rev-vdW-DF2's also tested for a magnet, and the other methods have spin only where it found one. Free molecules and solids were relaxed in rev-vdW-DF2 too, in cells and meshes of their own, and each method has one cutoff for them and the slab. Atoms count as bonded within 1.22 times the sum of their covalent radii plus 0.1 Å, and hollows of different stacking aren't told apart. Wavenumbers are with the slab held still, so by the reduced mass the stretch of a bond to one of its atoms is too low, by up to about half where that atom is much the lighter.", "search": "The learned potential PET-MAD relaxed 112 starts, which were made by docking it at random sites. It then tried 96 changes to the lowest. Another learned potential relaxed 144 more starts. DFT relaxed 3 of the proposed structures.", "known_errors": ["Against 9 binding energies of H, O and small molecules on Ru, Rh and Ir, derived from measurements, the mean absolute error was 0.33 eV (29% of the mean size) in rev-vdW-DF2, 0.49 (43%) in r²SCAN+rVV10, 0.33 (29%) in optB88-vdW and 0.29 (25%) in RPBE. In rev-vdW-DF2, all of them were too strong. RPBE's error is mostly that of NH₃ and two alkanes, which it binds too weakly or not at all. In rev-vdW-DF2, 7 differences between them of over 0.2 eV (0.61 on average) were 25% off, and 100% had the right sign. So rev-vdW-DF2 missed our pass mark (0.2 eV and 25%, with differences under 50% off and 85% right in sign). Trends between faces are barely tested. No measured case had a halogen, a precursor or a large ligand, or was on Mo or a compound.", "In all 26 whole reactions that were checked against tabulated enthalpies (of metal halides, carbonyls and RuO₄), all four methods put the way from the gaseous precursor to the film too far uphill, by a mean 1.6 to 1.9 eV a molecule (47% to 57% of the mean size). Their spread doesn't show this error, and how it's shared among the steps is unknown.", "A random 75 early fragments were searched again, about three times as hard and from another seed. In rev-vdW-DF2 that found a state over 0.1 eV lower (3% of a mean formation energy) in 6 of them, by at most 0.8 eV. The larger ones among them had had about 50 to 65 starts on PET-MAD, where later ones have 112."], "first_starts_that_became_something_else_on_PET-MAD": {"AlCl* + 3 I*": 34, "AlClI* + 2 I*": 28, "AlI* + Cl* + 2 I*": 17, "AlClI2* + I*": 10, "others": 4}, "formation_energy_eV": {"reaction": "Al(solid) + HCl(g) + 3 HI(g) → AlClI3* + 2 H2(g)", "rev-vdW-DF2": -6.65, "r²SCAN+rVV10": -7.19, "optB88-vdW": -6.89, "RPBE": -4.88, "range": "2.31 eV, 36% of their mean size (0.54 eV without RPBE)", "signs": "agree"}, "in_rev-vdW-DF2": {"bonded": "I to 1 Rh (×2); I to 1 Al and 2 Rh", "bonds_to_the_slab_Å": {"I3–Rh(s)": [2.78], "I4–Rh(s)": [2.78], "I5–Rh(s)": [2.9, 2.9], "I5–Al(s)": [3.15]}, "own_bonds_Å": {"Al1–Cl2": 2.11, "Al1–I3": 2.59, "Al1–I4": 2.59, "Al1–I5": 2.69}, "bader_charge_e": -0.21, "bader_charges_e": {"Al1": 2.11, "Cl2": -0.79, "I3": -0.53, "I4": -0.53, "I5": -0.47}, "work_function_eV": {"clean": 5.05, "with_it": 4.89}, "d_band_centre_of_the_bonded_atoms_when_clean_eV": -1.61, "largest_move_of_a_slab_atom_Å": 0.2, "wavenumbers_cm-1": "23 30 32 50 51 65 72 79 95 102 102 152 262 307 514", "poses_and_their_eV_above_it_on_the_structures_mesh": [["I to 1 Rh (×2); I to 1 Al and 2 Rh", 0.0], ["Cl to 1 Rh; I to 1 Rh; I to 1 Al and 2 Rh", 0.36]], "structure_Å": "Al1 0.00 0.00 3.46; Cl2 -0.27 0.19 5.54; I3 2.25 0.98 2.62; I4 -0.18 -2.45 2.62; I5 -2.00 1.42 2.36; Rh(s) 2.07 0.42 -0.09; Rh(s) 0.30 -2.09 -0.09; Al(s) -0.48 0.34 -0.19; Rh(s) -1.42 2.78 -0.13; Rh(s) -3.09 0.41 -0.13"}, "doubts": ["Some of these results are doubtful; see the notes after them."], "notes_on_the_results": {"doubts": ["In DFT 1 of its 3 starts didn't stay whole, and the lowest of those became AlCl* + 3 I*, so this minimum may be a high and short-lived one, whose energy is no guide to how strongly the face binds it."]}, "run_times": ["a search for a fragment's poses with the learned potential PET-MAD (69 atoms): 476 s on 16 vCPUs (AMD EPYC).", "relaxations with a learned potential, and not DFT (69 atoms): 19 s on one shared H100.", "rev-vdW-DF2 relaxation of a slab, 4 runs (64 to 69 atoms): 21 to 267 s each on 16 vCPUs (AMD EPYC).", "rev-vdW-DF2 single point on a slab, with a search for lower electronic states, 3 runs (64 to 69 atoms): 12 to 271 s each on 16 vCPUs (AMD EPYC, Intel Xeon).", "r²SCAN+rVV10 single point on a slab, with a search for lower electronic states, 2 runs (64 to 69 atoms): 72 to 117 s each on 16 vCPUs (AMD EPYC, Intel Xeon).", "optB88-vdW single point on a slab, with a search for lower electronic states, 2 runs (64 to 69 atoms): 21 to 33 s each on 16 vCPUs (AMD EPYC).", "RPBE single point on a slab, with a search for lower electronic states, 2 runs (64 to 69 atoms): 18 to 25 s each on 16 vCPUs (AMD EPYC).", "rev-vdW-DF2 force constants of an adsorbate by finite differences in the DFT code (69 atoms): 385 s on 16 vCPUs (AMD EPYC)."]}